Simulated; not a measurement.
{"formula": "AgZnGaAl2", "space_group": "P2_1/m", "property": "orbital make-up of the electronic states", "method": {"name": "r²SCAN, with Löwdin's projections of the states", "program": "our DFT code", "known_error": "In our tests on 61 crystals, our DFT code and VASP agreed within 0.05 eV on a centre and 1 point on a share nine times in ten, but another choice of orbitals often changes a share by 10 to 60% of itself, and typically moves a centre by 0.1 eV, or by 0.3 for an early metal's d and 0.7 for a metal's p."}, "notes": ["Our DFT code projects the states on free atoms' orbitals, made orthogonal by Löwdin's method, and our own script averages over energy, so counts and shares are approximate.", "A shell's centre is the mean energy of the middle 80% of its filled states, over all its element's atoms, and its marks are the means around their 10% and 90% points. Its count includes its share of the bonds, so a formally empty shell has one too.", "In our tests against measurement (in arXiv:1505.05245 and arXiv:2007.11150), r²SCAN put the d states of Zn and Cd 1.6 to 3.2 eV too high.", "Energies are from the Fermi level, and states are counted down to −12 eV, or −17 for Zn 3d, Ga 4s, Ga 4p and Al 3p. A shell may have gaps between its marks, so its centre is a mean and needn't be a level. Weight in a distant band can pull a mark far out, and the centre too.", "Densities of states are of both spins, and are converged to about 5%, except beside narrow peaks and in dips. Those at the Fermi level are averaged over about 0.1 eV, so beside a steep edge they take in its tail.", "The rest of the states lies in shells that aren't named, such as most elements' outer s, or in no orbital, as between the atoms. Most metals' empty p shells aren't projected on, so their neighbours' counts and shares take in part of that weight."], "values": {"filled_shells": {"Ag 4d": {"electrons_per_atom": 9.8, "centre_eV": -5.74, "lower_mark_eV": -7.0, "upper_mark_eV": -4.4}, "Zn 3d": {"electrons_per_atom": 10.0, "centre_eV": -7.81, "lower_mark_eV": -8.1, "upper_mark_eV": -7.2}, "Ga 4s": {"electrons_per_atom": 1.2, "centre_eV": -5.9, "lower_mark_eV": -10.3, "upper_mark_eV": -1.1}, "Ga 4p": {"electrons_per_atom": 2.2, "centre_eV": -4.18, "lower_mark_eV": -8.9, "upper_mark_eV": -0.8}, "Al 3p": {"electrons_per_atom": 2.3, "centre_eV": -4.15, "lower_mark_eV": -8.5, "upper_mark_eV": -0.7}}, "states_at_the_fermi_level_per_eV_per_atom": 0.28, "mean_states_per_eV_per_atom_in_ranges_from_the_fermi_level": {"−1.5 to 0 eV": 0.32, "−0.3 to 0 eV": 0.3, "0 to 0.3 eV": 0.28, "0 to 1.5 eV": 0.33}, "shares_at_the_fermi_level_percent": {"Al 3p": 39, "Ga 4p": 19, "Ga 4s": 7, "Ag 4d": 3, "Zn 3d": 1, "the rest": 32}, "states_at_the_fermi_level_per_eV_per_atom_of_its_element": {"Ag 4d": 0.042, "Zn 3d": 0.007, "Ga 4s": 0.095, "Ga 4p": 0.26, "Al 3p": 0.27}}, "structure": {"cell": {"a": 6.577, "b": 2.918, "c": 9.026, "beta": 102.95}, "sites": [["Ag", "2e", 0.1647, 0.25, 0.4494], ["Zn", "2e", 0.7616, 0.25, 0.287], ["Ga", "2e", 0.6692, 0.25, 0.9912], ["Al", "2e", 0.0782, 0.25, 0.1443], ["Al", "2e", 0.5605, 0.25, 0.6616]], "relaxed_in": "r²SCAN", "starting_structure": "a calculated one from the Alexandria database"}, "ground_state": {"method": "r²SCAN", "program": "our DFT code", "energy_above_hull_meV_per_atom": 93, "magnetic_order": "none"}, "notes_on_the_results": {"notes": ["Within 1.5 eV of the Fermi level the density of states, per eV and atom and averaged over about 0.1 eV, is highest (0.37) at +0.70 eV. Within 1.5 eV of the Fermi level it is lowest (0.27) at +0.05 eV."]}, "run_times": {"this_property": ["Our DFT code, r²SCAN single point with density of states (10 atoms, 288 k-points, 1,760-point k-mesh for the density of states): 60 s on 16 vCPUs (Intel Xeon)."]}}